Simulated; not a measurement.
{"formula": "BaMgAlSi2", "space_group": "I-4m2", "property": "plasma frequency and Fermi velocity", "method": {"name": "r²SCAN", "program": "The DFT code and BoltzTraP2 26.3.1", "known_error": "In our tests on 28 metals, its plasma frequencies missed the measured ones by 13% in the median and were mostly too high, most of all in the magnets Fe and FeSn, at 1.7 and 2.6 times the measured."}, "notes": ["BoltzTraP2 interpolated the bands from 180 irreducible k-points. The sums over the Fermi surface are at 300 K, without spin–orbit coupling. The plasma frequency is Drude's, unscreened. All electrons are taken to have one mean free path λ, which isn't calculated. Correlations that make electrons heavier are left out."], "structure": {"cell": {"a": 4.454, "c": 11.377}, "sites": [["Ba", "2a", 0, 0, 0], ["Mg", "2c", 0, 0.5, 0.25], ["Al", "2d", 0, 0.5, 0.75], ["Si", "4e", 0, 0, 0.3825]], "relaxed_in": "r²SCAN", "starting_structure": "a calculated one from the Alexandria database"}, "values": {"plasma_frequency_eV": 4.18, "rms_fermi_velocity_1e5_m_per_s": 6.27, "resistivity_times_mean_free_path_1e-16_ohm_m2": 18.2, "lowest_plasma_frequency_eV": 3.09, "highest_plasma_frequency_eV": 5.78, "resistivity_times_mean_free_path_along_best_axis_1e-16_ohm_m2": 9.92, "resistivity_times_mean_free_path_along_worst_axis_1e-16_ohm_m2": 31.1}, "ground_state": {"method": "r²SCAN", "program": "dft", "energy_above_hull_meV_per_atom": 58, "magnetic_order": "none"}, "notes_on_the_results": {"notes": ["The plasma frequency is 3.09 eV in the ab plane and 5.78 along c, with a root mean square of 4.18. On their own k-mesh, these sums have 0.38 states per eV and atom at the Fermi level.", "The resistivity times λ is 31.1 × 10⁻¹⁶ Ω m² in the ab plane and 9.92 along c, with a harmonic mean of 18.2."]}, "run_times": {"this_property": ["r²SCAN single point with band energies, 3 runs (5 atoms, 400 k-points): from 12 s (bands at 87 k-points) to 17 s (bands at 320 k-points) on 4 vCPUs (AMD EPYC), summing to 43 s.", "BoltzTraP2, band interpolation and Boltzmann transport, 2 runs (5 atoms, 4 bands): 6 s (180 irreducible k-points) and 7 s (87 irreducible k-points) on 4 vCPUs (AMD EPYC).", "Together these used 3.7 vCPU-minutes."]}}